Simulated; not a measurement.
{"formula": "ZnGa4Al", "space_group": "C2/c", "property": "relaxed structure and formation energy", "method": {"name": "r²SCAN", "program": "dft", "known_error": "On alloys and other crystals with few anions or none in our tests, it missed measured formation enthalpies by 0.05 eV per atom and volumes by 1.5% on average. Its competing phases and elements may have used any of our builds. Put on one zero, their energies agreed within 0.13 meV per atom in nine of ten, but about one magnetic run in fifty ended in another state."}, "notes": ["The hull is built from a list of measured and predicted phases of these elements, in the same method. Most of those were relaxed by a learned potential and then loosely by DFT, which in a few left the potential's cell as it was.", "The states at the Fermi level are averaged over about 0.1 eV.", "A label such as Ga1 counts that element's sites, in the structure's order.", "The formation energy is relative to hcp Zn, α-Ga and fcc Al.", "Our list of phases has no other structure of this formula, so none was compared."], "caution": "Some of these results are doubtful; see the notes after them.", "structure": {"cell": {"a": 7.781, "b": 14.654, "c": 4.116, "beta": 116.37}, "sites": [["Zn", "4e", 0, 0.0589, 0.25], ["Ga", "8f", 0.1358, 0.2121, 0.6344], ["Ga", "8f", 0.2082, 0.4333, 0.9306], ["Al", "4e", 0, 0.3667, 0.25]], "relaxed_in": "r²SCAN", "before_relaxation": {"source": "a calculated one from the Alexandria database", "space_group": "C2/c", "cell": {"a": 7.88, "b": 11.975, "c": 4.98, "beta": 110.16}, "sites": [["Zn", "4e", 0, 0.0416, 0.25], ["Ga", "8f", 0.1504, 0.2019, 0.6694], ["Ga", "8f", 0.1886, 0.4307, 0.8507], ["Al", "4e", 0, 0.3638, 0.25]]}}, "values": {"formation_energy_eV_per_atom": 0.12, "energy_above_hull_meV_per_atom": 120, "cohesive_energy_eV_per_atom": 2.62, "band_gap_eV": 0.0, "states_at_fermi_level_per_eV_per_atom": 0.37, "unenhanced_sommerfeld_coefficient_mJ_per_K2_per_mol_of_atoms": 0.88, "density_g_per_cm3": 5.86, "volume_Å3_per_atom": 17.52, "magnetic_order": "none", "dimensions_of_bonding": 3, "is_polar": false, "nearest_neighbours_Å": {"Ga–Al": 2.68, "Ga–Ga": 2.68, "Zn–Ga": 2.68}, "neighbours": {"Zn": "8 Ga (6 at 2.68 to 2.76 and 2 at 3.12 Å) and 2 Zn at 2.69 Å", "Ga1": "5 Ga at 2.68 to 2.95 Å, 1 Zn at 2.68 Å and 2 Al at 2.70 and 2.90 Å", "Ga2": "3 Al (1 at 2.68, 1 at 2.72 and 1 at 3.27 Å), 3 Zn (1 at 2.69, 1 at 2.76 and 1 at 3.12 Å) and 4 Ga (1 at 2.70, 2 at 2.84 and 1 at 2.90 Å)", "Al": "10 Ga (8 at 2.68 to 2.90 and 2 at 3.27 Å)"}, "shortest_distances_of_other_pairs_Å": {"Zn–Al": 3.67}, "lowest_mixture_of_other_formulas": [{"formula": "Ga", "share_of_atoms": 0.667}, {"formula": "Al", "share_of_atoms": 0.167}, {"formula": "Zn", "share_of_atoms": 0.167}], "energy_above_that_mixture_meV_per_atom": 120}, "notes_on_the_results": {"notes": ["DFT reaches this structure both by itself and after a learned potential has taken the relaxation's first steps. No distortion of lower symmetry was looked for, except any that an order of spins or orbitals brings, so the crystal may be unstable against one.", "The crystal's relaxation moved far from the starting structure.", "No moments survive from a start with parallel spins."]}, "run_times": {"relaxation_and_ground_state": ["The learned potential PET-MAD, first guess at the structure, which DFT may not use (12 atoms): 20 s on 4 vCPUs (AMD EPYC).", "r²SCAN single point, 3 runs (12 atoms): from 15 s (54 k-points, spin-polarised) to 16 s (189 k-points, light settings) on 4 vCPUs (Intel Xeon), summing to 46 s.", "r²SCAN single point, 2 runs (12 atoms): 7 s (189 k-points, spin-polarised, light settings) and 10 s (420 k-points) on 16 vCPUs.", "r²SCAN relaxation, 6 runs (12 atoms): from 18 s (80 k-points, 9 steps) to 68 s (420 k-points, 12 steps) on 16 vCPUs (Intel Xeon), summing to 3.4 min.", "r²SCAN single point with band energies (12 atoms, 250 k-points, bands at 330 k-points): 24 s on 16 vCPUs (Intel Xeon).", "Together these used 69 vCPU-minutes."]}}